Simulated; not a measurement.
{"formula": "CH6Br3MnP", "space_group": "P1", "property": "Bader charges", "method": {"name": "r²SCAN+rVV10, with Bader's analysis of the density", "program": "our DFT code", "known_error": "In our tests on over 100 crystals, our DFT code's and VASP's mean charges of an element differed by 0.01 e in the median, and by about 0.3 e at most, in perchlorates, where our DFT code's match a calculation with all the electrons."}, "notes": ["Sites are numbered by element in the order of the structure's list, and are given only where an element's atoms differ by 0.05 e or more.", "A Bader charge is not an oxidation state: in a salt it's usually smaller, and in an alloy it also counts how the atoms share the space.", "Our own script averages the atoms' charges, and gives any maximum of the density on a bond between two like atoms of a non-metal or metalloid to those atoms.", "The remaining notes are on the crystal's structure and ground state.", "Without a U, the gap in r²SCAN+rVV10 of a compound with moments on an open d shell can be several times too narrow.", "r²SCAN+rVV10 can choose the wrong magnetic order, or give one to a crystal that really has none."], "caution": "The crystal's structure or ground state is in some doubt; see the notes after the results.", "values": {"mean_charges_e": {"Mn": 1.31, "C": -0.79, "P": 2.69, "H": -0.19, "Br": -0.7}, "charges_of_unlike_sites_e": {"P1": 2.68, "P2": 2.72, "P3": 2.69, "P4": 2.66, "H1": 0.11, "H2": -0.5, "H3": -0.5, "H4": -0.46, "H5": 0.13, "H6": -0.47, "H7": 0.12, "H8": 0.12, "H9": 0.12, "H10": -0.49, "H11": 0.1, "H12": -0.49, "H13": -0.48, "H14": 0.09, "H15": 0.12, "H16": -0.47, "H17": 0.11, "H18": -0.46, "H19": 0.1, "H20": 0.1, "H21": -0.48, "H22": 0.1, "H23": -0.49, "H24": -0.49}, "mean_basin_volumes_Å3": {"Mn": 12.0, "C": 13.5, "P": 8.5, "H": 7.7, "Br": 36.9}}, "structure": {"cell": {"a": 6.492, "b": 7.801, "c": 15.374, "alpha": 90.75, "beta": 85.93, "gamma": 87.45}, "sites": [["Mn", "1a", 0, 0, 0], ["Mn", "1a", 0.1252, 0.4983, 0.4997], ["Mn", "1a", 0.5002, 0.9973, 0.0007], ["Mn", "1a", 0.6274, 0.4961, 0.4999], ["C", "1a", 0.2533, 0.4796, 0.8795], ["C", "1a", 0.4301, 0.0167, 0.37], ["C", "1a", 0.7901, 0.0854, 0.7355], ["C", "1a", 0.9085, 0.5544, 0.2276], ["P", "1a", 0.2766, 0.9572, 0.2843], ["P", "1a", 0.3009, 0.5751, 0.7763], ["P", "1a", 0.7778, 0.4899, 0.1354], ["P", "1a", 0.8283, -0.0074, 0.6287], ["H", "1a", 0.1093, 0.4124, 0.8802], ["H", "1a", 0.1394, 0.6902, 0.7586], ["H", "1a", 0.3517, 0.8041, 0.2435], ["H", "1a", 0.2648, 0.0821, 0.2194], ["H", "1a", 0.2417, 0.5793, 0.9303], ["H", "1a", 0.3221, 0.45, 0.7092], ["H", "1a", 0.4252, 0.9172, 0.4192], ["H", "1a", 0.3682, 0.1382, 0.3987], ["H", "1a", 0.3806, 0.3885, 0.8908], ["H", "1a", 0.4832, 0.6644, 0.7732], ["H", "1a", 0.5886, 1.0306, 0.3435], ["H", "1a", 0.5808, 0.5719, 0.1357], ["H", "1a", 0.6574, 0.8994, 0.6092], ["H", "1a", 0.6528, 0.1714, 0.739], ["H", "1a", 0.8238, 0.513, 0.2868], ["H", "1a", 0.7496, 0.3126, 0.1361], ["H", "1a", 0.7698, 0.9836, 0.783], ["H", "1a", 0.8603, 0.1155, 0.5637], ["H", "1a", 0.9151, 0.6935, 0.2278], ["H", "1a", 0.9244, 0.1569, 0.7496], ["H", "1a", 0.8831, 0.5332, 0.057], ["H", "1a", 1.064, 0.4945, 0.2227], ["H", "1a", 1.0026, 0.8794, 0.6232], ["H", "1a", 1.0744, -0.0713, 0.3174], ["Br", "1a", 0.2259, 0.2362, 0.0762], ["Br", "1a", 0.2726, 0.0032, 0.8623], ["Br", "1a", 0.2487, 0.7655, 0.0702], ["Br", "1a", 0.3525, 0.7316, 0.5748], ["Br", "1a", 0.3997, 0.508, 0.3614], ["Br", "1a", 0.3775, 0.2606, 0.57], ["Br", "1a", 0.7447, 0.2418, 0.9446], ["Br", "1a", 0.7274, -0.0191, 0.1442], ["Br", "1a", 0.7736, 0.7658, 0.9254], ["Br", "1a", 0.8523, 0.4962, 0.6411], ["Br", "1a", 0.8733, 0.7457, 0.4429], ["Br", "1a", 0.9048, 0.2711, 0.4217]], "relaxed_in": "r²SCAN+rVV10", "starting_structure": "a calculated one from the Alexandria database"}, "ground_state": {"method": "r²SCAN+rVV10", "program": "our DFT code", "energy_above_hull_meV_per_atom": 0, "magnetic_order": "ferrimagnetic"}, "notes_on_the_results": {"notes": ["The remaining notes are on the crystal's structure and ground state.", "The crystal's relaxation moved far from the starting structure.", "Its opposed Mn moments are equal, as in an antiferromagnet, and it counts as ferrimagnetic only because no symmetry relates their sites."]}, "run_times": {"this_property": ["Our DFT code, r²SCAN+rVV10 single point with Bader charges (48 atoms, 64 k-points, spin-polarised): 1.8 min on 16 vCPUs (AMD EPYC)."]}}